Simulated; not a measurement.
{"material": "amorphous SiO₂/largely crystalline HfO₂ with an oxide layer of 75% Gd and 25% Ge", "family": "dipole layers between amorphous silica and largely crystalline hafnia", "design": {"dopant": "Ge", "codopant": "Gd", "share": 75}, "added_cations_1e14_per_cm2": {"Gd": 5.44, "Ge": 1.81}, "method": "Learned potentials made this structure. NEP89 quenched the two films, and PET-MAD relaxed them, and then, with every mass set to 25 u, melted the middle of the stack at 5000 K, held it at 3200 K for 4.5 ps, cooled it to 1400 K in 9 ps and then to 100 K, and relaxed it. r²SCAN in VASP at 420 eV (PAW, Γ point, dipole correction) then relaxed it for up to 12 steps, towards 0.12 eV/Å. Atoms tagged 0 stayed where the potentials put them, and those tagged 2 moved as one body. A threshold shift is the vacuum step of a blank, which is the same stack with a layer of HfO₂, less this stack's. The learned potential is poor for open 4f shells, so it melted Y in place of Gd, and only the DFT relaxation tells the two apart. There Gd is trivalent, with its 4f electrons held in the core, so their levels are left out of the gap. Our DFT code has no PAW file of Eu, Gd or Yb with 4f in the core, so VASP calculated these cells. The undoped ones are our DFT code's.", "check_against_measurements": "This method missed its check: for six elements, differences between mean shifts were 0.32 V off, where 0.25 was allowed and predicting no change gives 0.44. That supports a large change's direction, and not its size. The other quantities are unchecked. Measured with Gd alone, in other stacks: about −0.35 V from a cap of unknown dose, though +0.11 V without the gate's silicon overlayer (Caraveo-Frescas et al., Applied Physics Letters, 2012). No measured shift was compared for Ge.", "limits": "There is no silicon channel, gate metal or fixed charge, and the layer was put at the interface by hand. The potentials have no explicit long-range electrostatics. PET-MAD's energies favour large dipoles more than r²SCAN's do, so it probably exaggerates differences between layers. The slab's free faces can set its gap. The melt's height is fixed by an assumed volume for each oxide, which the added thickness mostly repeats.", "note": "This is one small glass. Its step scatters from glass to glass by 0.6 to 1.2 V, depending on the layer, so only the mean of many is a prediction. A state's shares are of its weight inside VASP's PAW spheres, and another division would give other shares.", "zero_of_the_shifts": "The blank only adds HfO₂ to HfO₂, which should shift nothing, yet its vacuum step lies 0.26 ± 0.05 V from that of the stack with no layer, for an unknown cause. So the zero of these shifts is unsure by about that much, and those from the blank were mostly more negative than the measured ones.", "threshold_shift_of_all_cells_V": {"mean": -0.382, "standard_error": 0.074, "cells": 127, "mean_from_the_stack_with_no_layer": -0.122}, "r2SCAN": {"vacuum_step_hafnia_less_silica_eV": -2.553, "slab_gap_eV": 2.806, "highest_filled_state_shares": {"O": 0.95, "Si": 0.01, "Hf": 0.0, "Ge": 0.0, "Gd": 0.03}, "lowest_empty_state_shares": {"O": 0.2, "Si": 0.0, "Hf": 0.79, "Ge": 0.0, "Gd": 0.01}, "threshold_shift_V": 1.462, "largest_force_left_eV_per_angstrom": 0.199, "dopants": {"Gd": {"effective_coordination_number": 5.24, "oxygen_bond_angstrom": 2.293, "share_of_its_oxygens_on_Si": 0.36, "share_of_its_oxygens_on_Hf": 0.6}, "Ge": {"effective_coordination_number": 3.99, "oxygen_bond_angstrom": 1.768, "share_of_its_oxygens_on_Si": 0.38, "share_of_its_oxygens_on_Hf": 0.38}}, "Si_O_Si_bridges": 41, "oxygens_on_one_Si": 14, "O_O_bonds": 0}, "structure_from_the_learned_potentials": {"cell_angstrom": [10.5, 10.5, 29.0], "elements": "O O O Si O O Si Si O O O O O O Si O O Si Si O O O Si O O Si Si Si Si O O O Si Si O O O O O O O O O Si O Si O O O O O O Si Si Si O Si O Si O Si O O Si O Si Si O O O O O O O Hf Hf O O O Hf O O O Hf O Hf Hf O O O O Hf O Hf O O Hf O Hf O Hf O O Hf O Hf O O O O O O Hf O O O O Hf Hf Hf O O O O O Hf O Hf O O O Hf Hf Hf O O Hf O Hf O O O O O O O Ge O O Ge O O O O O Gd O O Gd O Gd O Gd Gd Gd", "tags": "010101000100110001111001111100000010100001110011001100111000000011110011212111122111122221111111211112222122122221112211222111121211211221221121111111111111111111111", "positions_angstrom": [[1.491, 1.993, 8.636], [2.556, 4.347, 10.078], [9.067, 2.102, 5.13], [5.256, 10.117, 14.851], [9.126, 8.83, 7.287], [5.12, 8.769, 9.924], [10.117, 4.784, 8.011], [3.852, 3.66, 6.299], [1.049, 8.034, 7.354], [3.761, 3.931, 12.425], [8.272, 7.332, 5.287], [5.706, 0.946, 7.857], [7.23, 2.184, 9.559], [0.36, 10.188, 8.614], [5.2, 6.271, 6.913], [8.322, 10.027, 5.092], [3.523, 3.583, 7.859], [0.577, 0.964, 9.538], [2.419, 4.471, 11.715], [9.812, 5.897, 12.081], [9.464, 9.678, 11.61], [2.605, 4.09, 5.386], [10.39, 8.672, 8.29], [3.663, 10.16, 11.75], [7.537, 7.962, 11.256], [8.352, 2.21, 10.75], [9.849, 9.289, 13.149], [10.027, 4.56, 11.18], [1.323, 4.971, 5.761], [8.034, 4.657, 5.484], [4.728, 7.453, 5.908], [4.507, 6.543, 8.361], [7.152, 0.854, 8.608], [3.943, 8.838, 6.203], [2.95, 7.906, 10.262], [4.949, 4.838, 6.209], [10.211, 4.835, 9.598], [9.481, 3.463, 7.308], [6.614, 1.457, 5.411], [8.233, 0.871, 7.389], [0.058, 4.29, 5.022], [7.696, 10.109, 9.571], [1.35, 0.497, 10.866], [4.024, 7.962, 9.015], [1.112, 4.947, 7.389], [1.286, 8.006, 5.742], [9.727, 1.69, 10.09], [3.415, 1.979, 10.391], [4.82, 10.1, 5.777], [6.773, 6.34, 7.174], [8.616, 3.755, 11.258], [9.66, 8.1, 9.612], [9.26, 3.594, 5.69], [5.319, 1.043, 6.266], [2.752, 2.974, 9.192], [4.672, 7.768, 12.414], [2.734, 0.961, 11.539], [9.29, 6.03, 7.372], [9.034, 8.709, 5.663], [0.013, 8.662, 5.014], [8.076, 6.075, 6.291], [2.578, 8.879, 5.353], [1.52, 6.485, 5.264], [8.101, 0.973, 5.766], [6.05, 10.087, 13.475], [4.108, 8.666, 11.252], [8.5, 8.941, 10.473], [0.848, 3.808, 11.822], [3.565, 8.89, 7.782], [4.25, 2.17, 5.87], [6.44, 0.184, 15.905], [7.62, 1.667, 12.072], [6.901, 5.339, 23.28], [8.462, 9.035, 13.936], [4.189, 5.576, 23.38], [4.582, 9.069, 19.766], [2.274, 9.241, 18.56], [0.96, 1.417, 18.816], [6.749, 2.408, 17.64], [4.306, 1.673, 23.419], [8.213, 0.224, 23.422], [5.193, 7.184, 19.451], [8.225, 3.528, 20.187], [0.488, 10.148, 17.899], [6.328, 2.453, 14.341], [6.97, 7.266, 22.594], [1.407, 3.532, 21.811], [5.267, 7.289, 23.813], [10.487, 3.456, 23.399], [5.833, 0.081, 19.99], [7.535, 8.672, 18.741], [7.377, 4.134, 18.445], [0.562, 5.497, 14.723], [1.397, 7.031, 18.47], [8.391, 1.138, 21.025], [5.804, 3.923, 19.87], [9.563, 9.046, 23.215], [9.123, 0.484, 18.315], [1.201, 1.465, 14.668], [4.911, 4.595, 15.406], [8.892, 7.561, 19.832], [8.03, 8.024, 23.987], [8.316, 6.149, 21.449], [9.179, 5.076, 22.974], [5.696, 1.923, 21.987], [4.296, 5.265, 19.457], [2.72, 2.083, 22.338], [4.899, 5.363, 21.565], [2.67, 6.514, 19.986], [2.335, 4.989, 22.817], [2.984, 10.465, 23.579], [8.488, 8.98, 21.505], [6.391, 3.845, 21.832], [3.339, 4.602, 17.786], [0.293, 7.252, 20.243], [2.484, 3.652, 20.056], [10.262, 6.736, 23.46], [4.178, 8.903, 23.049], [3.294, 9.329, 16.597], [10.017, 4.191, 16.162], [4.636, 3.623, 23.894], [5.497, 10.484, 23.54], [8.024, 3.263, 22.878], [1.818, 3.076, 16.088], [0.782, 5.438, 17.376], [9.512, 2.062, 19.514], [9.487, 3.374, 17.939], [9.39, 1.768, 22.756], [3.808, 1.654, 17.864], [0.211, 0.318, 23.367], [10.238, 8.312, 18.127], [2.368, 2.824, 18.177], [6.833, 0.083, 21.914], [6.469, 7.246, 17.769], [5.783, 5.356, 17.85], [2.882, 7.316, 23.275], [1.692, 0.187, 21.846], [2.616, 7.405, 16.731], [1.299, 6.794, 22.068], [5.804, 8.737, 21.646], [0.337, 1.783, 21.205], [0.114, 5.044, 21.479], [0.841, 8.762, 22.183], [3.27, 9.53, 21.234], [4.982, 9.189, 17.774], [7.972, 4.607, 16.131], [0.589, 6.373, 13.178], [8.082, 6.19, 18.603], [6.667, 7.01, 15.767], [6.546, 5.312, 15.262], [2.133, 5.936, 12.458], [2.332, 1.548, 13.03], [3.969, 0.558, 15.31], [0.461, 8.103, 13.376], [4.579, 8.677, 15.201], [7.87, 0.829, 14.05], [10.006, 2.547, 15.005], [1.442, 10.454, 16.174], [6.891, 0.238, 18.072], [10.358, 0.197, 13.834], [5.913, 3.537, 12.637], [6.764, 5.402, 13.52], [5.115, 2.414, 16.167], [6.659, 7.804, 13.16], [2.688, 5.333, 15.843]]}, "structure_after_r2SCAN": {"cell_angstrom": [10.5, 10.5, 29.0], "elements": "O O O Si O O Si Si O O O O O O Si O O Si Si O O O Si O O Si Si Si Si O O O Si Si O O O O O O O O O Si O Si O O O O O O Si Si Si O Si O Si O Si O O Si O Si Si O O O O O O O Hf Hf O O O Hf O O O Hf O Hf Hf O O O O Hf O Hf O O Hf O Hf O Hf O O Hf O Hf O O O O O O Hf O O O O Hf Hf Hf O O O O O Hf O Hf O O O Hf Hf Hf O O Hf O Hf O O O O O O O Ge O O Ge O O O O O Gd O O Gd O Gd O Gd Gd Gd", "tags": "010101000100110001111001111100000010100001110011001100111000000011110011212111122111122221111111211112222122122221112211222111121211211221221121111111111111111111111", "positions_angstrom": [[1.491, 1.993, 8.636], [2.536, 4.316, 10.066], [9.067, 2.102, 5.13], [5.261, 10.193, 14.578], [9.126, 8.83, 7.287], [5.103, 8.744, 9.93], [10.117, 4.784, 8.011], [3.852, 3.66, 6.299], [1.049, 8.034, 7.354], [3.718, 3.943, 12.427], [8.272, 7.332, 5.287], [5.706, 0.946, 7.857], [7.236, 2.216, 9.508], [0.337, 10.199, 8.574], [5.2, 6.271, 6.913], [8.322, 10.027, 5.092], [3.523, 3.583, 7.859], [0.572, 0.958, 9.503], [2.396, 4.478, 11.691], [9.776, 5.959, 12.016], [9.414, 9.672, 11.557], [2.605, 4.09, 5.386], [10.39, 8.672, 8.29], [3.646, 10.136, 11.735], [7.519, 7.904, 11.168], [8.368, 2.241, 10.682], [9.85, 9.286, 13.074], [10.0, 4.6, 11.155], [1.323, 4.971, 5.761], [8.034, 4.657, 5.484], [4.728, 7.453, 5.908], [4.507, 6.543, 8.361], [7.152, 0.854, 8.608], [3.943, 8.838, 6.203], [2.917, 7.897, 10.239], [4.949, 4.838, 6.209], [10.232, 4.859, 9.588], [9.481, 3.463, 7.308], [6.614, 1.457, 5.411], [8.233, 0.871, 7.389], [0.058, 4.29, 5.022], [7.675, 10.107, 9.556], [1.372, 0.457, 10.8], [4.007, 7.952, 9.006], [1.112, 4.947, 7.389], [1.286, 8.006, 5.742], [9.746, 1.707, 10.059], [3.461, 1.955, 10.327], [4.82, 10.1, 5.777], [6.773, 6.34, 7.174], [8.6, 3.786, 11.196], [9.67, 8.09, 9.603], [9.26, 3.594, 5.69], [5.319, 1.043, 6.266], [2.752, 2.961, 9.166], [4.611, 7.723, 12.399], [2.752, 0.945, 11.455], [9.29, 6.03, 7.372], [9.034, 8.709, 5.663], [0.013, 8.662, 5.014], [8.076, 6.075, 6.291], [2.578, 8.879, 5.353], [1.52, 6.485, 5.264], [8.101, 0.973, 5.766], [6.105, 10.156, 13.238], [4.069, 8.638, 11.24], [8.473, 8.916, 10.422], [0.811, 3.86, 11.833], [3.565, 8.89, 7.782], [4.25, 2.17, 5.87], [6.403, 0.248, 15.678], [7.636, 1.677, 11.98], [6.951, 5.208, 22.969], [8.504, 9.034, 13.925], [4.239, 5.445, 23.068], [4.606, 8.92, 19.486], [2.325, 9.196, 18.301], [0.985, 1.318, 18.559], [6.824, 2.376, 17.398], [4.356, 1.542, 23.108], [8.263, 0.093, 23.11], [5.272, 7.058, 19.174], [8.257, 3.412, 19.945], [0.526, 10.072, 17.627], [6.387, 2.55, 14.201], [7.021, 7.135, 22.282], [1.457, 3.401, 21.499], [5.318, 7.158, 23.501], [10.537, 3.325, 23.088], [5.818, -0.044, 19.736], [7.602, 8.586, 18.481], [7.48, 4.08, 18.198], [0.565, 5.487, 14.589], [1.482, 6.99, 18.197], [8.431, 1.003, 20.709], [5.862, 3.806, 19.569], [9.614, 8.915, 22.904], [9.176, 0.421, 17.987], [1.21, 1.445, 14.497], [4.975, 4.64, 15.128], [8.974, 7.469, 19.52], [8.08, 7.893, 23.675], [8.366, 6.018, 21.137], [9.229, 4.944, 22.662], [5.746, 1.791, 21.675], [4.387, 5.142, 19.136], [2.77, 1.951, 22.026], [4.949, 5.232, 21.254], [2.782, 6.429, 19.642], [2.385, 4.857, 22.505], [3.034, 10.334, 23.268], [8.538, 8.848, 21.193], [6.441, 3.713, 21.52], [3.544, 4.321, 17.438], [0.364, 7.106, 19.954], [2.538, 3.559, 19.757], [10.312, 6.604, 23.148], [4.229, 8.772, 22.738], [3.366, 9.351, 16.361], [10.127, 4.132, 15.947], [4.686, 3.492, 23.583], [5.547, 10.352, 23.228], [8.074, 3.132, 22.567], [1.73, 3.028, 15.906], [0.954, 5.363, 17.187], [9.549, 1.959, 19.225], [9.557, 3.338, 17.734], [9.44, 1.637, 22.445], [3.745, 1.413, 17.58], [0.261, 0.187, 23.055], [10.296, 8.24, 17.885], [2.396, 2.704, 17.915], [6.883, -0.048, 21.602], [6.537, 7.172, 17.516], [5.878, 5.266, 17.569], [2.932, 7.185, 22.964], [1.743, 0.055, 21.535], [2.711, 7.385, 16.48], [1.349, 6.662, 21.756], [5.854, 8.606, 21.335], [0.378, 1.668, 20.916], [0.171, 4.91, 21.176], [0.891, 8.631, 21.871], [3.304, 9.388, 20.948], [5.049, 9.069, 17.525], [8.079, 4.566, 15.903], [0.588, 6.414, 13.074], [8.154, 6.11, 18.326], [6.733, 6.954, 15.54], [6.651, 5.248, 15.02], [2.144, 5.965, 12.396], [2.334, 1.598, 12.9], [3.955, 0.597, 15.032], [0.501, 8.139, 13.29], [4.65, 8.731, 14.974], [7.959, 0.912, 13.962], [9.978, 2.505, 14.797], [1.472, 10.395, 15.93], [6.905, 0.174, 17.824], [10.397, 0.205, 13.682], [5.926, 3.552, 12.425], [6.847, 5.387, 13.283], [5.107, 2.478, 16.002], [6.651, 7.808, 13.101], [2.793, 5.326, 15.549]]}, "run_times": ["melt and quench of 2 cells with the learned potential PET-MAD, 64 runs (165 atoms): 3,140 to 6,475 s each on 4 vCPUs (AMD EPYC, Intel Xeon).", "r²SCAN relaxation in VASP, 128 runs (165 atoms): 1,196 to 7,557 s each on 16 vCPUs (AMD EPYC, Intel Xeon).", "HSE06 single point in VASP, 4 runs (165 atoms): 1,632 to 2,377 s each on 16 vCPUs (AMD EPYC)."]}